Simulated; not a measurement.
{"formula": "LaAg8Al4", "space_group": "I4/mmm", "property": "optical response and colour of a metal", "method": {"name": "r²SCAN", "program": "dft", "known_error": "In our tests on 21 metals, its reflectance near 633 nm missed the measured one by 4 percentage points in the median, but by 19 to 28 in copper, TiN and AuAl₂, and in an earlier test by 38 in VN."}, "notes": ["The spectrum is that of independent particles, without local fields or spin–orbit coupling. The free electrons' damping isn't calculated, but taken as 0.1 eV. The transitions between bands are smeared by 0.1 eV, and their lifetimes, which would smooth peaks and dips, are left out.", "A reflectance is a flat surface's at normal incidence, and the colour is that of its mirror reflection in daylight. They and ε are means over polarisations. The film is free-standing and has that mean ε, and the sunlight is AM1.5G. The sphere is far smaller than the wavelength, and a value for a range is a mean over photon energy.", "r²SCAN puts the filled d bands of Ag too high, so any transitions from them begin too low, in a true metal by some tenths of an eV. r²SCAN misplaces the f levels of La, so the transitions from or to them are unreliable.", "The lowest plasmon is taken as the first energy at which ε₁ rises through zero with an ε₂ under 2, or under 5 if that zero is sharp. The strongest peak of energy loss can lie far higher. Over 8 eV ε₁ often grazes zero, so the plasmon can be many eV wide, and another zero could have counted. Its energy hasn't been tested against measurement."], "structure": {"cell": {"a": 9.363, "c": 5.366}, "sites": [["La", "2a", 0, 0, 0], ["Ag", "8i", 0.3465, 0, 0], ["Ag", "8j", 0.2796, 0.5, 0], ["Al", "8f", 0.25, 0.25, 0.25]], "relaxed_in": "r²SCAN", "starting_structure": "a calculated one from the Open Quantum Materials Database"}, "values": {"unscreened_plasma_energy_of_free_electrons_eV": 4.62, "least_unscreened_plasma_energy_over_polarisations_eV": 4.43, "polarisation_of_plasmon_and_onset": "along c", "lowest_plasmon_eV": 8.34, "interband_onset_eV": null, "reflectance_percent": {"450 nm": 56, "550 nm": 61, "633 nm": 65, "650 nm": 66}, "permittivity_at_633_nm": {"ε1": -9.9, "ε2": 17}, "interband_ε2": {"0.5 eV": 70, "0.75 eV": 46, "1 eV": 35, "1.25 eV": 37, "1.5 eV": 28, "2 eV": 16, "3 eV": 9.1, "5 eV": 5.1}, "plasmonic_quality_−ε1/ε2_at_633_nm": 0.57, "colour_CIELAB": {"L*": 83, "a*": 0, "b*": 5, "C*": 5}, "sunlight_absorbed_by_an_opaque_piece_percent": 33, "daylight_through_a_10_nm_film_percent": 27, "width_of_hyperbolic_range_eV": 0.0, "absorption_of_a_small_sphere_in_water_um2_per_um3": {"400 to 700 nm": 20, "700 to 1350 nm": 4.2}, "mean_interband_ε2_from_800_to_2500_nm": 42}, "ground_state": {"method": "r²SCAN", "program": "dft", "energy_above_hull_meV_per_atom": 0, "magnetic_order": "none"}, "notes_on_the_results": {"notes": ["The free electrons' plasma energy is 4.62 eV (4.4 across c and 5.0 along c). The plasmon is given for light polarised along c, where the crystal conducts best. With the transitions between bands, the lowest plasmon lies at 8.34 eV, where that polarisation's ε₁ rises through zero and ε₂, with the free electrons' part, is 1.9.", "For light polarised along c, the ε₂ of the transitions between bands is already over 1 at 0.3 eV, the lowest energy that is looked at, so no onset is given. A clear window, in which it stays under 1 just above the plasmon, is looked for only where the plasmon lies under 5 eV.", "At 633 nm, depending on the polarisation, it reflects 66% across c and 62% along c, a contrast of 4 points.", "The absorption of a small sphere of it in water has no strong, clear peak between 0.5 and 5 eV, but rises to 104 μm² per μm³ by 5 eV. The sphere's plasmon needs ε₁ near −3.5 and a small ε₂."]}, "run_times": {"this_property": ["r²SCAN single point with independent-particle optics (13 atoms, 256 k-points, 128-point k-mesh for the optics, 171 bands, k·p interpolation between the k-points): 2.1 min on 4 vCPUs (AMD EPYC)."]}}